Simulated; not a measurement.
{"formula": "TiCoIrAl", "space_group": "F-43m", "property": "altermagnetism and spin splitting", "method": {"name": "r²SCAN", "program": "dft", "known_error": "Its classing of a given order agreed with a second analysis for all 137 antiferromagnets in our tests, so it is as sure as the calculated order and structure."}, "notes": ["The values leave out spin–orbit coupling.", "The remaining notes are on the crystal's structure and ground state.", "r²SCAN can give a metal moments that are too large, or that the real one lacks, and can choose the wrong order."], "values": {"is_altermagnet": false, "largest_spin_moment_within_a_sphere_μB": 1.42}, "structure": {"cell": {"a": 5.992}, "sites": [["Ti", "4a", 0, 0, 0], ["Co", "4c", 0.25, 0.25, 0.25], ["Ir", "4d", 0.75, 0.75, 0.75], ["Al", "4b", 0.5, 0.5, 0.5]], "relaxed_in": "r²SCAN", "starting_structure": "a calculated one from the Open Quantum Materials Database"}, "ground_state": {"method": "r²SCAN", "program": "dft", "energy_above_hull_meV_per_atom": 0, "magnetic_order": "antiferromagnetic"}, "notes_on_the_results": {"notes": ["In the calculated order, spins are opposed in 2/3 of the Co–Co pairs at 4.24 Å and in none at 5.99 Å. The real crystal's pattern can be another.", "It isn't an altermagnet, since a translation takes one spin's atoms to the other's, which makes the two spins' bands the same at every k-point. None of the orders that were searched is one."]}}